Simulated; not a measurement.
{"formula": "Sb(SeO3)F", "space_group": "P2_1/m", "property": "electronic permittivity and Born charges", "method": {"name": "HSE06 perturbation theory, with the ions held, on the structure from r²SCAN+rVV10", "program": "dft", "known_error": "In our tests of HSE06 on 19 crystals without moments, the electronic permittivity was typically 2% from the measured one, and at worst 35% too low."}, "notes": ["The indices and the reflectance, at normal incidence, hold well below the gap and above the vibrations, and the polarisability is by Clausius and Mossotti's relation. A single permittivity is a mean over directions, and the single index and the reflectance follow from the mean electronic permittivity. The principal indices are listed lowest first, and the birefringence is their spread.", "Tensors have x along a and y in the plane of a and b, and a Born tensor is that of the atom at its site's listed position, with a row for each direction of the field. An element's sites are numbered in the structure's order.", "The values leave out spin–orbit coupling.", "The remaining notes are on the crystal's structure and ground state.", "The gap in r²SCAN+rVV10 is typically 20 to 30% too narrow, by our tests."], "caution": "Some of these results are doubtful; see the notes after them.", "structure": {"cell": {"a": 4.439, "b": 6.844, "c": 6.535, "beta": 100.81}, "sites": [["Sb", "2e", 0.152, 0.25, 0.3465], ["Se", "2e", 0.8163, 0.25, 0.8412], ["O", "2e", 0.1451, 0.25, 0.0339], ["O", "4f", 0.0944, 0.5665, 0.3112], ["F", "2e", 0.7015, 0.25, 0.2707]], "relaxed_in": "r²SCAN+rVV10", "starting_structure": "a calculated one, made by putting other elements into a structure from the Materials Project or the Crystallography Open Database and relaxing it with the learned potential PET-OMat"}, "values": {"electronic_permittivity": 3.5, "refractive_index": 1.87, "principal_refractive_indices": [1.694, 1.887, 2.017], "birefringence": 0.323, "reflectance_below_the_gap": 0.092, "electronic_polarisability_Å3_per_formula_unit": 10.6, "electronic_permittivity_tensor": [[2.87, 0, -0.02], [0, 4.07, 0], [-0.02, 0, 3.56]], "born_charges_e": [{"site": "Sb", "mean": 4.55, "tensor": [[3.63, 0, -0.03], [0, 6.0, 0], [-0.57, 0, 4.01]]}, {"site": "Se", "mean": 2.88, "tensor": [[1.67, 0, 0.08], [0, 3.42, 0], [0.77, 0, 3.55]]}, {"site": "O1", "mean": -1.79, "tensor": [[-1.02, 0, -0.15], [0, -0.97, 0], [-1.28, 0, -3.39]]}, {"site": "O2", "mean": -2.11, "tensor": [[-0.79, -0.01, 0.15], [-0.46, -3.91, 1.26], [0.48, 0.52, -1.64]]}, {"site": "F", "mean": -1.4, "tensor": [[-2.69, 0, -0.21], [0, -0.62, 0], [0.12, 0, -0.9]]}]}, "ground_state": {"method": "r²SCAN+rVV10", "program": "dft", "energy_above_hull_meV_per_atom": 45, "magnetic_order": "none"}, "notes_on_the_results": {"notes": ["The structure's stability wasn't tested in HSE06. In r²SCAN+rVV10 a vibration at Γ is imaginary, at 33i cm⁻¹."]}, "run_times": {"this_property": ["HSE06 single point (12 atoms, 16 k-points): 10 s on 16 vCPUs (Intel Xeon).", "HSE06 DFPT permittivity and Born charges with their ground state (12 atoms, 16 k-points, further k-points of its own for the field's response): 52 s on 16 vCPUs (Intel Xeon).", "Together these used 17 vCPU-minutes."]}}